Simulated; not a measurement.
{"formula": "Ba3BiIr2O9", "space_group": "C2/c", "property": "relaxed structure and formation energy", "method": {"name": "r²SCAN", "program": "our DFT code", "known_error": "On oxides and halides in our tests, it missed measured formation enthalpies by 0.07 eV per atom and volumes by 1% on average. Its competing phases and elements may have used any of our builds. Put on one zero, their energies agreed within 0.13 meV per atom in nine of ten, but about one magnetic run in fifty ended in another state."}, "notes": ["A learned potential took the relaxation's first steps, and DFT finished it. No distortion of lower symmetry was looked for, except any that an order of spins or orbitals brings, so the crystal may be unstable against one.", "The values with spin–orbit coupling rest on a further run, with no atom moved and the spins started along c. All the others leave it out. In our tests on six compounds, our DFT code and VASP differed by 0.01 eV per atom on average in the coupling's effect on the formation energy.", "The hull is built from a list of measured and predicted phases of these elements, in the same method. Most of those were relaxed by a learned potential and then loosely by DFT, which in a few left the potential's cell as it was.", "In our tests the cohesive energies of 22 transition metals missed by 0.4 eV per atom on average, and a compound carries its elements' errors in proportion.", "Without spin–orbit coupling, which lowers free atoms of Tl, Pb, Bi and Po, the cohesive energy is too high.", "A label such as Ba1 counts that element's sites, in the structure's order.", "The formation energy is relative to bcc Ba, rhombohedral Bi, fcc Ir and O₂ molecules.", "Our list of phases has no other structure of this formula, so none was compared.", "r²SCAN can choose the wrong magnetic order, or give one to a crystal that really has none."], "caution": "Some of these results are doubtful; see the notes after them.", "values": {"formation_energy_eV_per_atom": -1.885, "energy_above_hull_meV_per_atom": 7, "cohesive_energy_eV_per_atom": 5.1, "band_gap_eV": 0.09, "gap_is_direct": false, "least_direct_gap_eV": 0.11, "density_g_per_cm3": 8.45, "volume_Å3_per_atom": 15.05, "magnetic_order": "antiferromagnetic", "kind_of_order_is_decided_in_this_method": true, "net_moment_μB_per_formula_unit": 0.0, "formation_energy_with_spin_orbit_eV_per_atom": -1.865, "band_gap_with_spin_orbit_eV": 0.0, "dimensions_of_bonding": 3, "is_polar": false, "nearest_neighbours_Å": {"Ir–O": 1.97, "Bi–O": 2.27, "Ba–O": 2.76}, "neighbours": {"Ba1": "12 O (10 at 2.76 to 3.05 and 2 at 3.42 Å) [BaO₁₂ anticuboctahedron]", "Ba2": "12 O at 2.77 to 3.32 Å [BaO₁₂ cuboctahedron]", "Bi": "6 O (4 at 2.27 and 2 at 2.30 Å) [BiO₆ octahedron]", "Ir": "6 O at 1.97 to 2.04 Å and 1 Ir at 2.48 Å [IrO₆ octahedron, angles 84 to 96°]", "O1 and O5": "2 Ir at 2.03 to 2.04 Å (75° apart) and 4 Ba at 2.77 to 3.18 Å", "O2 and O4": "1 Ir at 1.97 to 1.98 Å, 1 Bi at 2.27 Å (Ir–O–Bi 168 to 169°) and 4 Ba at 2.76 to 3.32 Å", "O3": "1 Ir at 1.97 Å, 1 Bi at 2.30 Å (Ir–O–Bi 163°) and 4 Ba (3 at 2.82 to 3.03 and 1 at 3.42 Å)"}, "shortest_distances_of_other_pairs_Å": {"Ba–Ir": 3.55, "Ba–Bi": 3.68}, "lowest_mixture_of_other_formulas": [{"formula": "BaIrO3", "space_group": "Pnma", "share_of_atoms": 0.5, "formation_energy_eV_per_atom": -1.826, "structure_is_from": "our own calculations"}, {"formula": "Ba2IrO5", "space_group": "Pnma", "share_of_atoms": 0.267, "formation_energy_eV_per_atom": -2.066, "structure_is_from": "Alexandria"}, {"formula": "BaBi2O4", "space_group": "C2/m", "share_of_atoms": 0.233, "formation_energy_eV_per_atom": -1.831, "structure_is_by_analogy": true}], "energy_above_that_mixture_meV_per_atom": 7}, "measured": ["Measured at an unlisted temperature: a = 5.942 Å, b = 10.242 Å, c = 14.972 Å and β = 92.32° (Journal of the American Chemical Society, 2012; COD 4117481). The relaxed volume is 0.8% smaller. In the measured cell, the relaxed fractional coordinates put every atom within 0.10 Å of its measured place.", "Measured: volume 15.18 Å³/atom (diffraction).", "Measured: volume 15.17 Å³/atom (diffraction)."], "structure": {"cell": {"a": 5.988, "b": 10.214, "c": 14.777, "beta": 92.25}, "sites": [["Ba", "4e", 0, 0.0056, 0.25], ["Ba", "8f", 0.0077, 0.3338, 0.5931], ["Bi", "4a", 0, 0, 0], ["Ir", "8f", 0.0158, 0.3354, 0.1665], ["O", "4e", 0, 0.4931, 0.25], ["O", "8f", 0.0384, 0.1735, 0.0955], ["O", "8f", 0.1948, 0.4039, 0.4277], ["O", "8f", 0.232, 0.0928, 0.9], ["O", "8f", 0.2422, 0.2676, 0.2619]], "relaxed_in": "r²SCAN", "before_relaxation": {"source": "a measured one from the Crystallography Open Database", "space_group": "C2/c", "cell": {"a": 5.942, "b": 10.242, "c": 14.972, "beta": 92.32}, "sites": [["Ba", "4e", 0, 0.009, 0.25], ["Ba", "8f", 0.0131, 0.3334, 0.5959], ["Bi", "4a", 0, 0, 0], ["Ir", "8f", 0.0207, 0.3349, 0.1608], ["O", "4e", 0, 0.4888, 0.25], ["O", "8f", 0.0444, 0.171, 0.094], ["O", "8f", 0.1882, 0.4073, 0.4318], ["O", "8f", 0.2193, 0.09, 0.8966], ["O", "8f", 0.2272, 0.2632, 0.2622]]}}, "notes_on_the_results": {"notes": ["Through its 12 O, Ba1 shares faces with 6 Ba, 2 Bi and 6 Ir, and corners with 12 Ba. Through its 12 O, Ba2 shares faces with 7 Ba, 3 Bi and 4 Ir, and corners with 9 Ba and 3 Ir. Through its 6 O, Bi shares faces with 8 Ba, and corners with 6 Ir. Through its 6 O, Ir shares faces with 7 Ba and 1 Ir, and corners with 3 Ba and 3 Bi.", "The BaIrO₃ in the mixture lies 11 meV per atom below a measured form, which is in space group C2/m (COD 4124001).", "The band gap is indirect, from a point near k = (0.42, 0, 0.01) to a point near k = (0.38, 0, 0.4). At their nearest, the two edges' k-points lie 0.17 Å⁻¹ apart. The least direct gap lies at a point near k = (0.4, 0, 0.08). Here k is in the reciprocal axes of the conventional cell.", "With spin–orbit coupling any gap is at most 0.02 eV.", "In r²SCAN, a gap as narrow as this crystal's is often half the real one, or less."]}, "run_times": {"relaxation_and_ground_state": ["The learned potential PET-MAD, first guess at the structure, which DFT may not use (30 atoms): 13 s on 4 vCPUs (Intel Xeon).", "Our DFT code, r²SCAN single point, 13 runs: from 10 s (30 atoms, 72 k-points, light settings) to 61 s (30 atoms, 72 k-points, spin-polarised, light settings) on 16 vCPUs (AMD EPYC), summing to 6.8 min.", "Our DFT code, r²SCAN relaxation (30 atoms, 96 k-points, spin-polarised, 8 steps): 70 s on 16 vCPUs (AMD EPYC).", "Our DFT code, r²SCAN single point with band energies, 3 runs (30 atoms, spin-polarised): from 29 s (32 k-points, bands at 12 k-points) to 2.0 min (96 k-points, bands at 109 k-points) on 16 vCPUs (AMD EPYC), summing to 4.1 min.", "Our DFT code, r²SCAN+SOC single point with band energies (30 atoms, 32 k-points, bands at 12 k-points): 5.6 min on 16 vCPUs (AMD EPYC).", "Together these used 4.7 vCPU-hours."]}}